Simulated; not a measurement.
{"material": "amorphous ZrO₂ on monolayer MoTe₂", "family": "amorphous insulators on monolayer channels", "design": {"channel": "MoTe2", "host": "Zr", "guest": "Zr", "share": 0.4, "nitrogen": 0}, "what": "band alignment of amorphous ZrO₂ and monolayer MoTe₂, as the mean of 16 stacks", "method": "A stack is periodic, with one perfect trigonal prismatic sheet of 12 formula units between the two faces of a film of the insulator. The film was melted and quenched alone by the learned potential PET-MAD, with every mass set to 25 u, and four hydrogens on each face, which extra anions balance (two H₂O in an oxide). Restraints kept it within 21 Å, the anions apart, and each hydrogen on an anion near its face. That potential, with D3's dispersion, laid the sheet on the film and set the stack's height. Then r²SCAN+rVV10 relaxed its atoms for up to about eight steps at Γ, and r²SCAN at one other k-point lined up the sheet and the film's middle by the potentials at their atoms. The insulator's edges are medians over 6 cells of the glass alone, which PET-MAD quenched and r²SCAN relaxed. They are from PBE0 with 1/ε∞ of exact exchange, in one snapshot of PET-MAD's zero-point and 300 K vibrations. The sheet is cut from the 2H crystal, as r²SCAN+rVV10 relaxes that. Its edges are the free sheet's in HSE06, each moved as spin–orbit coupling moves r²SCAN's. The code is our DFT code, but for the crystal, the spin–orbit shifts and the glass's ε∞, which are VASP's. The optical permittivity is from r²SCAN in VASP.", "check_against_measurements": {"summary": "This method failed its check, against 20 barriers for holes by photoemission on MoS₂ and WS₂ of one or more layers. A change of insulator was 1.31 eV off (root mean square), where 0.5 was allowed and predicting no change gives 1.28. The values were 1.0 eV off, and the worst, one each of TiO₂ and ZnO, 2.5 eV. Three changes of channel on silica were 0.95 eV off, against 0.57. Six conduction edges by internal photoemission were from 0.4 eV too low to 1.4 eV too high. These figures are from before hydrogen was tethered to the anions in the melt. The channel's gap, which the barrier for electrons subtracts, is unchecked, as are the density, the permittivity and the bonds.", "properties": {}}, "caveats": ["The barriers rest on the dipoles of the film's faces, which the potential and the assumed amount of hydrogen set, and the standard errors leave that out. The potential feels no long-range field, and nothing keeps a film unpolarised. So a stack's barriers are for the film's middle, between faces whose own can differ by 2 eV. An insulator that is grown on a sheet may meet it quite differently, and its screening of the sheet's gap isn't included.", "A stack has a gap if r²SCAN gives it over 0.3 eV at its one k-point. The others are averaged in, and the mean is unsound if they are the majority.", "By our own rule, a cell is partly crystallised if its cations' strongest Bragg peak is over half a perfect crystal's. Glassy ones have 0.15 to 0.4 of it, and some lie between.", "The hybrid's gaps of these glasses can miss those of real films by about 2 eV either way. Silica's is 9.9 eV against a measured 8.9 (Afanas'ev and Stesmans, 2000).", "The quick quench leaves defects in some films, such as molecules of water, or silicon with under four anions."], "percent_of_stacks_with_a_gap": 100.0, "channel_gap_ev": 1.373, "values": {"electron_barrier_ev": 1.382, "hole_barrier_ev": 2.693, "insulator_gap_ev": 5.448, "density_g_cm3": 5.262, "optical_permittivity": 4.525}, "standard_errors_of_sampling": {"electron_barrier_ev": 0.087, "hole_barrier_ev": 0.085, "insulator_gap_ev": 0.046, "density_g_cm3": 0.034, "optical_permittivity": 0.04}, "standard_deviation_between_stacks_ev": 0.323, "with_the_glass_edges_from": {"r2scan": {"electron_barrier_ev": 0.955, "hole_barrier_ev": 1.931}, "hse06": {"electron_barrier_ev": 1.316, "hole_barrier_ev": 2.643}, "dielectric_dependent_pbe0_at_rest": {"electron_barrier_ev": 1.594, "hole_barrier_ev": 2.873}}, "partly_crystallised_but_counted_with_the_rest": {"stacks": "0 of 16", "cells_of_the_glass": "0 of 6"}, "estimate_for_four_sheets": {"how": "No such stack was calculated. Four free sheets' edges are placed by the potentials at their outermost sheet's atoms, in the monolayer's line-up. They are from a 6×6 k-mesh, which can widen the gap by about 0.1 eV.", "electron_barrier_ev": 1.402, "hole_barrier_ev": 2.686, "channel_gap_ev": 1.36}, "definitions": "The barrier for holes is the channel's valence edge less the insulator's, and that for electrons is the insulator's conduction edge less the channel's. By our own rule, the glass's valence edge passes over one filled level for every 20 anions, which in oxides usually puts it 0.2 to 0.7 eV under the highest, and with nitrogen can put it further. Its conduction edge passes over up to as many empty levels that are spread over fewer than ten atoms.", "run_times": ["r²SCAN and HSE06 on the channel in our DFT code, 2 runs (3 to 12 atoms): 17 to 235 s each on 16 vCPUs (AMD EPYC, Intel Xeon).", "melt, quench and vibrations of the glass with PET-MAD, 6 runs (99 atoms): 888 to 1,535 s each on 4 vCPUs (AMD EPYC, Intel Xeon).", "r²SCAN relaxation of the glass in our DFT code, 6 runs (99 atoms): 70 to 394 s each on 16 vCPUs (AMD EPYC, Intel Xeon).", "levels of the glass in our DFT code, once with HSE06 and twice with dielectric-dependent PBE0, 6 runs (99 atoms): 195 to 486 s each on 16 vCPUs (AMD EPYC, Intel Xeon).", "melt and quench of the film with PET-MAD, 16 runs (147 atoms): 2,416 to 3,222 s each on 4 vCPUs (AMD EPYC).", "relaxation of the sheet on the film with PET-MAD and D3, 16 runs (183 atoms): 358 to 767 s each on 4 vCPUs (AMD EPYC).", "r²SCAN+rVV10 relaxation of the stack in our DFT code, 16 runs (183 atoms): 97 to 179 s each on 16 vCPUs (AMD EPYC)."]}